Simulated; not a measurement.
{"formula": "Ba", "space_group": "Im-3m", "property": "relaxed structure and ground state", "method": {"name": "optB86b-vdW", "program": "VASP 6.6.1", "in_general": "The crystal is relaxed with density functional theory in VASP, a plane-wave PAW code, using optB86b-vdW, a nonlocal van der Waals functional, with spin. DFT starts from a learned potential's guess (PET-MAD or PET-OMat) where that lies near the starting structure, and from the starting structure too where the guess goes far. A few collinear magnetic orders are tried wherever a moment survives, and the relaxation keeps the starting symmetry unless such an order lowers it. All this is at 0 K, for perfectly ordered crystals, without zero-point energy, spin–orbit coupling or a Hubbard U. VASP gives the energies, forces and stresses, and our own optimiser moves the atoms and the cell, with the stress corrected for the finite cutoff."}, "values": {"volume_Å3_per_atom": 58.56, "density_g_per_cm3": 3.89, "formation_energy_eV_per_atom": 0.0, "band_gap_eV": 0.0, "magnetic_order": "none"}, "structure": {"cell": {"a": 4.893}, "sites": [["Ba", "2a", 0, 0, 0]], "relaxed_in": "optB86b-vdW", "starting_structure": "a measured one from the Crystallography Open Database", "before_relaxation": {"space_group": "Im-3m", "cell": {"a": 5.025}, "sites": [["Ba", "2a", 0, 0, 0]]}}, "measured": ["Measured at 300 K: a = 5.025 Å (Wyckoff, Crystal Structures, volume 1, 1963; COD 9008529). The relaxed volume is 7.7% smaller."], "notes_on_the_results": {"notes": ["Relaxed Ba: space group Im-3m, 1 atom in the primitive cell, 58.56 Å³ per atom, 3.89 g/cm³", "Neighbours: Ba has 14 Ba (8 at 4.24 and 6 at 4.89 Å).", "Formation energy: 0.000 eV per atom, from bcc Ba (space group Im-3m).", "Magnetism: no moments survive from a start with parallel spins.", "Band gap (optB86b-vdW): none, so it is a metal. The density of states at the Fermi level, averaged over about 0.1 eV, is 1.22 per eV per atom."]}, "run_times": {"this_calculation": ["VASP, optB86b-vdW single point (1 atom, 5×5×5 k-mesh, spin-polarised, light settings): 15 s on 16 vCPUs (AMD EPYC).", "The learned potential PET-OMat, finite-difference Hessian to precondition DFT's relaxation, 2 runs (1 atom): 8 to 9 s each on 4 vCPUs (AMD EPYC).", "VASP, optB86b-vdW relaxation, 2 runs (1 atom): 36 s (9×9×9 k-mesh, 4 steps) and 40 s (13×13×13 k-mesh, 3 steps) on 16 vCPUs (AMD EPYC).", "VASP, optB86b-vdW single point with band energies (1 atom, 9×9×9 k-mesh, bands at 96 k-points): 28 s on 16 vCPUs (AMD EPYC).", "Together these used 33 vCPU-minutes."]}}